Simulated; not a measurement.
{"formula": "RbCrV2O7", "space_group": "P2/c", "property": "effective masses", "method": {"name": "r²SCAN+U without spin–orbit coupling or phonons, as the bare bands' conductivity masses, averaged over each edge's carriers at 300 K", "program": "The DFT code and BoltzTraP2 26.3.1"}, "notes": ["A carrier's mass is the harmonic mean over directions.", "The distance to the next band is the least at one k-point, among the states within 0.1 eV of the edge.", "A density-of-states mass is that of one band with both spins which would hold as many carriers.", "The moments are held in their order, which a real crystal may have lost at 300 K. Another order, even of nearly the same energy, can halve or double a heavy mass.", "Values are capped at 50 mₑ. A heavier mass is only rough, and the interpolation's noise can make it far too light.", "These masses can depend strongly on the U, and with the same U two codes differed by a quarter in one of our tests. Real carriers in such a crystal may hop as small polarons, which are left out.", "Coordinates of k are in the reciprocal axes of the conventional cell.", "The remaining notes are on the crystal's structure and ground state.", "In our tests on oxides, the gap in r²SCAN with a U missed measured ones by 0.5 eV on average, and was about as often too wide as too narrow.", "r²SCAN+U can choose the wrong magnetic order, or give one to a crystal that really has none."], "caution": "Some of these results are doubtful; see the notes after them.", "values": {"electron_mass_mₑ": 7.4, "electron_masses_by_direction_mₑ": {"along b": 4.4, "along c": 5.6, "normal to the bc plane": "over 50"}, "electron_density_of_states_mass_mₑ": 7.5, "effective_density_of_conduction_states_at_300_K_per_cm3": 5.1e+20, "conduction_bottom_at": "zone-boundary point k = (0, 0.5, 0)", "distance_to_the_next_conduction_band_of_its_spin_eV": 0.01, "distance_to_the_conduction_bottom_of_the_other_spin_eV": 0.01, "hole_mass_mₑ": 13, "hole_masses_by_direction_mₑ": {"along c": 7.7, "along b": 9.4, "normal to the bc plane": "over 50"}, "hole_density_of_states_mass_mₑ": 15, "effective_density_of_valence_states_at_300_K_per_cm3": 1.4e+21, "valence_top_at": "zone-boundary point k = (0.5, 0.5, −0.5)", "distance_to_the_next_valence_band_of_its_spin_eV": 0.0, "distance_to_the_valence_top_of_the_other_spin_eV": 1.1}, "structure": {"cell": {"a": 8.411, "b": 4.868, "c": 6.865, "beta": 101.07}, "sites": [["Rb", "2e", 0, 0.3911, 0.25], ["Cr", "2b", 0.5, 0.5, 0], ["V", "4g", 0.3305, 0.0036, 0.1239], ["O", "2f", 0.5, 0.7144, 0.25], ["O", "4g", 0.1543, 0.1231, 0.6219], ["O", "4g", 0.2966, 0.3219, 0.0214], ["O", "4g", 0.3886, 0.1593, 0.3882]], "relaxed_in": "r²SCAN+U (U = 1 eV on Cr and 1 eV on V)", "starting_structure": "a calculated one from the Materials Project"}, "ground_state": {"method": "r²SCAN+U", "program": "dft", "energy_above_hull_meV_per_atom": 4, "magnetic_order": "ferromagnetic", "kind_of_order_is_decided_in_this_method": false}, "notes_on_the_results": {"notes": ["Electrons, whose edge lies at the zone-boundary point k = (0, 0.5, 0): 4.43 mₑ along b, 5.63 along c and 620 normal to the bc plane, with a harmonic mean of 7.41. Their density-of-states mass, that of one band with both spins which would hold as many carriers as all their valleys do, is 7.47 mₑ. At the edge's own wavevector, the next band of its spin lies 0.44 eV higher. Among the states within 0.1 eV of the edge, that vertical distance falls to about 0.01 eV. The other spin's edge lies about 0.01 eV higher.", "Holes, whose edge lies at the zone-boundary point k = (0.5, 0.5, −0.5): 7.69 mₑ along c, 9.40 along b and 860 normal to the bc plane, with a harmonic mean of 12.6. Their density-of-states mass, that of one band with both spins which would hold as many carriers as all their valleys do, is 14.8 mₑ. Two bands of one spin meet at the edge. The other spin's edge lies about 1.10 eV lower.", "The gap of these bands, 1.87 eV, is well under HSE06's, 3.12, but HSE06 can overstate the gaps of such compounds, so either may be the nearer.", "The remaining notes are on the crystal's structure and ground state.", "The magnetic order is undecided, since the lowest states are too close to rank with confidence."], "on_the_method": {"known_error": "We have no test on magnets or on bands as narrow as its electrons' and holes', whose masses depend strongly on the functional and the U, and whose real carriers often hop as small polarons."}}, "run_times": {"this_property": ["r²SCAN+U single point with band energies, 7 runs (22 atoms, 192 k-points, spin-polarised): from 26 s (bands at 20 k-points) to 63 s (bands at 320 k-points) on 16 vCPUs (AMD EPYC), summing to 5.2 min.", "BoltzTraP2, band interpolation and Boltzmann transport (22 atoms, 12 bands, 601 irreducible k-points): 24 s on 4 vCPUs (AMD EPYC).", "Together these used 85 vCPU-minutes."]}}